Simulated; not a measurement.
{"material": "ErAu on ZnO(0001)", "family": "contacts to zinc oxide and gallium oxide", "design": {"semiconductor": "ZnO", "face": "(0001)", "contact": "ErAu"}, "name": "ErAu on ZnO(0001)", "semiconductor": "ZnO", "semiconductor_face": "(0001)", "contact": "ErAu", "contact_structure": "relaxed from COD 1510124", "contact_space_group": "Pm-3m", "spin": "none, so any magnetic order is left out", "terminating_element": null, "segregated_element": null, "method": "Periodic cells of alternating semiconductor and contact, each with two interfaces and its own orientation of the contact, which takes the strain. The learned potential PET-MAD chose each cell's endings and arrangement. Our DFT code then relaxed all but the semiconductor's middle in r²SCAN (PAW, 480 eV). That build's own runs of the bulk crystals set its energies and levels against tables of the crystals' lattices, energies of formation and HSE06 band edges. A barrier joins r²SCAN's Fermi level to the bulk's HSE06 band edges through the electrostatic potential in that middle, with spin–orbit coupling in the valence edge. It is the named face's, and the interface energy is the mean of that face's and the opposite one's. The interface energy is against the bulk semiconductor and the strained contact, whose strain energy is the learned potential's, at the chemical potentials given, which are in the middle of any range that is left free, and against the pure element for any added atoms. That with no reservoir has each cell at the potentials that favour it least, of those that the two crystals allow. A relaxation has settled once its forces are under 0.12 eV/Å and the next step promises under 0.03 eV, or once they are under 0.35 eV/Å and two steps have gained under 0.03 eV.", "check_against_measurements": {"summary": "This method failed its comparison with measurements on such contacts. Against published electron barriers of 28 contacts on ZnO and β-Ga₂O₃, it was 0.57 eV off (root mean square), and 0.28 eV too low on average. The difference between two contacts was 0.75 eV off, which is worse than the 0.25 eV of predicting none, as it makes barriers vary with the metal far more than measured ones do. Compounds and interface energies are unchecked. That comparison came before the search was made to favour stoichiometric faces, and a rerun of most of its cases was still worse than predicting none. The calculated gaps of ZnO and β-Ga₂O₃ are only 2.50 and 4.19 eV, against a measured 3.35 (as quoted in Allen's thesis, University of Canterbury, 2008) and 4.88 (as quoted by Mock et al., Physical Review B 96, 245205, 2017), so hole barriers are probably too low. So these values are this method's, and aren't known to be a real contact's.", "properties": {}}, "notes": ["on this polar face the barrier is rough, as the potential's slope in the semiconductor's middle is followed in a straight line to the face", "the 4f electrons of Er are held in the core, as for a trivalent atom", "every interface is clean and at 0 K; the search lets the outer 3 to 4 Å of each crystal mix, which for a reactive metal can take up most or all of the contact, as that may be only 11 Å thick", "the search is short and can miss the lowest arrangement, and the barriers have no image lowering or band bending", "the k-mesh is shifted to leave out the zone's centre, so states at a band's very edge aren't sampled; a negative barrier means that the Fermi level lies in the band, and its size is rough", "VASP supplied the band edges' small steps from the k-mesh to the true extrema, and the spin–orbit shift", "the learned potential was given Y in place of Er", "in choosing the cells, any more or less O than a stoichiometric face has was priced at whichever end of the semiconductor's range of chemical potentials favours it least", "the search could add or remove outer atoms, so the element that meets the contact needn't be the one that usually ends this face"], "caution": "Some of these results are doubtful; see the notes after them.", "electron_barrier_eV": 0.34, "hole_barrier_eV": 2.16, "hse06_band_gap_eV": 2.5, "interface_energy_J_per_m2": -3.82, "interface_energy_with_no_reservoir_J_per_m2": -1.57, "values_are": "means over the cells", "cells_without_a_result": 0, "barrier_standard_error_eV": 0.27, "barrier_standard_error_is": "from the 0.27 eV by which such a contact's cells usually scatter", "chemical_potentials_against_the_elements_eV": {"Zn": -1.64, "O": -1.64, "Er": -0.94, "Au": -0.94}, "cells": [{"contact_face": "(111)", "contact_strains_percent": [-1.1, -1.1], "area_angstrom2": 63.6, "formula": "Au18Er23O71Zn63", "electron_barrier_eV": 0.34, "hole_barrier_eV": 2.16, "interface_energy_J_per_m2": -3.82, "rough_electron_barrier_at_the_opposite_face_eV": -0.47, "depth_of_the_deepest_atom_whose_bonding_differs_from_the_bulks_angstrom": 5.5, "k_mesh": [4, 4, 1], "largest_force_eV_per_angstrom": 0.078, "relaxation_settled": true, "thickest_mixed_layer_angstrom": 4.5, "contact_atoms": 41, "contact_atoms_over_3.6_angstrom_from_the_semiconductors": 18, "structure_from_the_learned_potential": {"lattice_angstrom": [[-1.619, 8.415, 0.0], [-6.478, -5.61, 0.0], [-3.66, 3.264, 41.123]], "species": ["Au", "Au", "Au", "Au", "Er", "Er", "Au", "Au", "O", "O", "O", "Er", "Er", "Er", "O", "Er", "O", "O", "O", "O", "Zn", "Zn", "Zn", "Zn", "Zn", "Zn", "Zn", "O", "O", "O", "O", "O", "O", "O", "Zn", "Zn", "Zn", "Zn", "Zn", "Zn", "Zn", "O", "O", "O", "O", "O", "O", "O", "Zn", "Zn", "Zn", "Zn", "Zn", "Zn", "Zn", "O", "O", "O", "O", "O", "O", "O", "Zn", "Zn", "Zn", "Zn", "Zn", "Zn", "Zn", "O", "O", "O", "O", "O", "O", "O", "Zn", "Zn", "Zn", "Zn", "Zn", "Zn", "Zn", "O", "O", "O", "O", "O", "O", "O", "Zn", "Zn", "Zn", "Zn", "Zn", "Zn", "Zn", "O", "O", "O", "O", "O", "O", "O", "Zn", "Zn", "Zn", "Zn", "Zn", "Zn", "Zn", "Zn", "Zn", "Zn", "Zn", "Zn", "Zn", "O", "Zn", "O", "O", "O", "O", "O", "O", "Zn", "Zn", "Zn", "Zn", "Zn", "O", "O", "Er", "O", "Zn", "O", "O", "O", "Er", "Er", "O", "O", "Er", "Er", "O", "O", "O", "O", "O", "O", "Er", "Er", "Er", "Zn", "Au", "Au", "Au", "Au", "Au", "Au", "Er", "Er", "Er", "Au", "Au", "Au", "Er", "Er", "Er", "Au", "Au", "Au", "Er", "Er", "Er"], "cartesian_positions_angstrom": [[-0.575, 2.436, -17.089], [-5.957, 1.514, -16.326], [-4.051, 5.639, -16.314], [-2.763, 0.479, -15.951], [-1.272, 4.465, -15.026], [-5.266, -4.083, -14.869], [-3.956, 3.108, -14.738], [-2.007, 7.504, -14.568], [-0.528, 2.569, -13.9], [-6.735, -0.403, -13.4], [-4.341, -3.255, -13.159], [-2.562, -2.149, -12.93], [-2.134, 1.456, -12.763], [-5.419, 1.18, -12.777], [-3.779, -0.351, -12.835], [-5.885, -1.991, -12.246], [-3.861, 2.172, -11.621], [-1.081, 2.806, -11.044], [-3.241, 5.768, -10.932], [-6.21, 0.124, -10.762], [-1.646, 4.716, -10.311], [-1.718, -0.719, -10.138], [-5.143, 5.336, -10.066], [-6.416, -4.242, -10.093], [-3.042, 1.458, -10.034], [-6.794, 1.992, -10.066], [-4.61, -0.835, -9.883], [-1.614, 4.674, -8.328], [-4.866, 4.693, -8.232], [-3.233, 1.886, -8.175], [-1.597, -0.966, -8.141], [-6.478, -3.772, -8.166], [-6.484, 1.86, -8.142], [-4.85, -0.898, -7.96], [-4.86, 2.83, -7.56], [-3.215, 5.567, -7.548], [-1.593, 2.843, -7.562], [-6.533, -0.005, -7.498], [-4.881, -2.826, -7.472], [-3.176, 0.013, -7.425], [-1.627, 8.396, -7.44], [-4.863, -2.813, -5.524], [-6.498, 0.004, -5.539], [-3.223, 0.011, -5.489], [-4.852, 2.812, -5.589], [0.001, -0.003, -5.504], [-1.619, 2.817, -5.594], [-3.239, 5.592, -5.582], [-6.497, -3.733, -4.892], [-1.628, 4.67, -4.892], [-4.868, -0.93, -4.904], [-6.456, 1.872, -4.897], [-1.615, -0.966, -4.888], [-3.234, 1.895, -4.9], [-4.856, 4.668, -4.899], [-6.478, -3.74, -2.929], [-1.619, 4.675, -2.929], [-4.858, -0.935, -2.929], [-6.478, 1.87, -2.929], [-1.619, -0.935, -2.929], [-3.239, 1.87, -2.929], [-4.858, 4.675, -2.929], [-4.858, -2.805, -2.296], [-6.478, 0.0, -2.296], [-3.239, 0.0, -2.296], [-4.858, 2.805, -2.296], [0.0, 0.0, -2.296], [-1.619, 2.805, -2.296], [-3.239, 5.61, -2.296], [-4.858, -2.805, -0.316], [-6.478, 0.0, -0.316], [-3.239, 0.0, -0.316], [-4.858, 2.805, -0.316], [0.0, 0.0, -0.316], [-1.619, 2.805, -0.316], [-3.239, 5.61, -0.316], [-6.478, -3.74, 0.316], [-1.619, 4.675, 0.316], [-4.858, -0.935, 0.316], [-6.478, 1.87, 0.316], [-1.619, -0.935, 0.316], [-3.239, 1.87, 0.316], [-4.858, 4.675, 0.316], [-6.478, -3.74, 2.296], [-1.619, 4.675, 2.296], [-4.858, -0.935, 2.296], [-6.478, 1.87, 2.296], [-1.619, -0.935, 2.296], [-3.239, 1.87, 2.296], [-4.858, 4.675, 2.296], [-4.858, -2.805, 2.929], [-6.478, 0.0, 2.929], [-3.239, 0.0, 2.929], [-4.858, 2.805, 2.929], [0.0, 0.0, 2.929], [-1.619, 2.805, 2.929], [-3.239, 5.61, 2.929], [-4.867, -2.735, 4.94], [-6.461, -0.03, 4.952], [-3.166, 0.009, 4.918], [-4.897, 2.844, 4.949], [-0.028, -0.015, 4.92], [-1.634, 2.838, 4.935], [-3.264, 5.499, 4.889], [-6.496, -3.718, 5.459], [-1.636, 4.689, 5.648], [-4.772, -0.885, 5.684], [-6.5, 1.846, 5.266], [-1.615, -1.054, 5.649], [-3.246, 1.891, 5.481], [-4.902, 4.728, 5.678], [-0.196, -0.26, 7.731], [-1.651, 2.667, 8.034], [-3.479, 6.195, 7.818], [-3.565, 0.07, 7.829], [-6.01, -0.254, 7.862], [-4.722, -3.134, 7.835], [-1.334, 4.621, 7.652], [-5.009, 3.141, 7.843], [-6.542, -3.932, 7.453], [-3.421, 2.042, 7.507], [-6.515, 1.834, 8.364], [-1.922, -0.346, 8.828], [-3.644, 5.032, 9.324], [-5.438, -1.897, 9.179], [-1.75, 4.772, 9.705], [-6.346, -3.297, 10.273], [-6.718, 1.977, 10.355], [-3.318, 1.632, 10.732], [-1.649, -0.226, 10.702], [-4.981, 2.684, 11.105], [-1.806, 2.782, 10.129], [-4.652, 4.944, 11.186], [0.139, 0.547, 11.118], [-5.052, -0.718, 10.787], [-6.974, 0.056, 10.994], [-4.96, -2.543, 11.684], [-3.328, 6.592, 11.866], [-5.072, 2.271, 13.299], [-1.74, 5.37, 13.03], [-3.764, 4.134, 13.262], [-3.928, 0.859, 14.454], [-5.986, -3.401, 13.429], [-2.565, -0.596, 13.508], [-0.536, 3.913, 14.113], [-6.714, 1.011, 14.115], [-1.086, 0.843, 14.376], [-6.267, 3.66, 14.565], [-4.155, -1.97, 14.368], [-2.917, 6.449, 14.694], [-5.542, -0.536, 15.253], [-4.503, 4.95, 15.253], [-1.395, 7.896, 15.501], [-2.453, 1.695, 15.704], [-4.106, 2.606, 17.508], [-5.527, -2.146, 17.792], [-2.36, 7.096, 18.197], [-6.149, 0.68, 18.023], [-1.169, 1.469, 17.988], [-4.543, 5.375, 18.253], [-1.818, 4.247, 18.319], [-3.444, -0.165, 18.99], [-6.641, 3.463, 19.032], [-5.21, -2.192, 20.64], [-2.359, 7.717, 20.895], [-4.157, 2.402, 20.54], [-4.012, 5.324, 21.211], [-6.348, 0.465, 21.312], [-1.36, 2.098, 21.347], [-1.727, 4.573, 23.147], [-3.432, -0.203, 22.123], [-6.526, 3.59, 21.986], [-5.481, -2.233, 23.581], [-2.044, 7.76, 23.746], [-4.192, 2.47, 23.617]]}, "structure_relaxed_in_r2scan": {"lattice_angstrom": [[-1.619, 8.415, 0.0], [-6.478, -5.61, 0.0], [-3.532, 3.435, 40.448]], "species": ["Au", "Au", "Au", "Au", "Er", "Er", "Au", "Au", "O", "O", "O", "Er", "Er", "Er", "O", "Er", "O", "O", "O", "O", "Zn", "Zn", "Zn", "Zn", "Zn", "Zn", "Zn", "O", "O", "O", "O", "O", "O", "O", "Zn", "Zn", "Zn", "Zn", "Zn", "Zn", "Zn", "O", "O", "O", "O", "O", "O", "O", "Zn", "Zn", "Zn", "Zn", "Zn", "Zn", "Zn", "O", "O", "O", "O", "O", "O", "O", "Zn", "Zn", "Zn", "Zn", "Zn", "Zn", "Zn", "O", "O", "O", "O", "O", "O", "O", "Zn", "Zn", "Zn", "Zn", "Zn", "Zn", "Zn", "O", "O", "O", "O", "O", "O", "O", "Zn", "Zn", "Zn", "Zn", "Zn", "Zn", "Zn", "O", "O", "O", "O", "O", "O", "O", "Zn", "Zn", "Zn", "Zn", "Zn", "Zn", "Zn", "Zn", "Zn", "Zn", "Zn", "Zn", "Zn", "O", "Zn", "O", "O", "O", "O", "O", "O", "Zn", "Zn", "Zn", "Zn", "Zn", "O", "O", "Er", "O", "Zn", "O", "O", "O", "Er", "Er", "O", "O", "Er", "Er", "O", "O", "O", "O", "O", "O", "Er", "Er", "Er", "Zn", "Au", "Au", "Au", "Au", "Au", "Au", "Er", "Er", "Er", "Au", "Au", "Au", "Er", "Er", "Er", "Au", "Au", "Au", "Er", "Er", "Er"], "cartesian_positions_angstrom": [[-0.604, 2.446, -16.792], [-6.0, 1.502, -16.126], [-4.057, 5.635, -16.124], [-2.817, 0.436, -15.597], [-1.277, 4.64, -14.92], [-5.182, -4.05, -14.686], [-3.9, 3.209, -14.509], [-1.984, 7.713, -14.262], [-0.432, 2.732, -13.89], [-6.913, -0.283, -13.2], [-4.321, -3.276, -12.96], [-2.609, -2.073, -12.902], [-2.04, 1.694, -12.759], [-5.409, 1.183, -12.75], [-4.053, -0.492, -12.725], [-5.843, -1.873, -12.238], [-3.828, 2.148, -11.608], [-1.025, 2.845, -11.053], [-3.277, 5.786, -10.919], [-6.198, 0.142, -10.668], [-1.623, 4.765, -10.33], [-1.726, -0.728, -10.118], [-5.16, 5.328, -10.068], [-6.403, -4.23, -10.105], [-3.069, 1.379, -10.044], [-6.8, 1.972, -10.029], [-4.611, -0.834, -9.844], [-1.618, 4.677, -8.336], [-4.854, 4.684, -8.22], [-3.229, 1.875, -8.182], [-1.581, -0.963, -8.117], [-6.481, -3.762, -8.165], [-6.488, 1.863, -8.102], [-4.851, -0.904, -7.916], [-4.852, 2.822, -7.569], [-3.216, 5.569, -7.555], [-1.599, 2.843, -7.584], [-6.536, -0.007, -7.499], [-4.868, -2.836, -7.485], [-3.169, 0.01, -7.422], [-1.621, 8.418, -7.437], [-4.859, -2.819, -5.523], [-6.502, -0.001, -5.528], [-3.218, 0.01, -5.48], [-4.848, 2.806, -5.583], [0.002, 0.002, -5.493], [-1.617, 2.818, -5.602], [-3.238, 5.591, -5.578], [-6.495, -3.727, -4.894], [-1.63, 4.667, -4.892], [-4.866, -0.933, -4.91], [-6.455, 1.872, -4.9], [-1.608, -0.967, -4.888], [-3.229, 1.896, -4.902], [-4.854, 4.664, -4.902], [-6.478, -3.74, -2.929], [-1.619, 4.675, -2.929], [-4.858, -0.935, -2.929], [-6.478, 1.87, -2.929], [-1.619, -0.935, -2.929], [-3.239, 1.87, -2.929], [-4.858, 4.675, -2.929], [-4.858, -2.805, -2.296], [-6.478, 0.0, -2.296], [-3.239, 0.0, -2.296], [-4.858, 2.805, -2.296], [0.0, 0.0, -2.296], [-1.619, 2.805, -2.296], [-3.239, 5.61, -2.296], [-4.858, -2.805, -0.316], [-6.478, 0.0, -0.316], [-3.239, 0.0, -0.316], [-4.858, 2.805, -0.316], [0.0, 0.0, -0.316], [-1.619, 2.805, -0.316], [-3.239, 5.61, -0.316], [-6.478, -3.74, 0.316], [-1.619, 4.675, 0.316], [-4.858, -0.935, 0.316], [-6.478, 1.87, 0.316], [-1.619, -0.935, 0.316], [-3.239, 1.87, 0.316], [-4.858, 4.675, 0.316], [-6.478, -3.74, 2.296], [-1.619, 4.675, 2.296], [-4.858, -0.935, 2.296], [-6.478, 1.87, 2.296], [-1.619, -0.935, 2.296], [-3.239, 1.87, 2.296], [-4.858, 4.675, 2.296], [-4.858, -2.805, 2.929], [-6.478, 0.0, 2.929], [-3.239, 0.0, 2.929], [-4.858, 2.805, 2.929], [0.0, 0.0, 2.929], [-1.619, 2.805, 2.929], [-3.239, 5.61, 2.929], [-4.865, -2.806, 4.863], [-6.456, -0.036, 4.945], [-3.21, -0.037, 4.932], [-4.862, 2.783, 4.907], [-0.022, -0.034, 4.888], [-1.702, 2.819, 4.936], [-3.245, 5.513, 4.882], [-6.523, -3.72, 5.395], [-1.633, 4.686, 5.668], [-4.782, -0.984, 5.723], [-6.482, 1.849, 5.282], [-1.624, -1.044, 5.672], [-3.283, 1.809, 5.626], [-4.857, 4.664, 5.718], [-0.204, -0.164, 7.701], [-1.691, 2.681, 8.033], [-3.467, 6.305, 7.878], [-3.656, 0.268, 8.676], [-5.953, -0.121, 7.857], [-4.763, -2.866, 7.565], [-1.208, 4.617, 7.655], [-5.038, 3.322, 7.949], [-6.566, -3.838, 7.364], [-3.489, 2.018, 7.646], [-6.527, 1.873, 8.279], [-1.787, -0.263, 8.967], [-3.462, 5.082, 9.323], [-4.532, -3.782, 9.274], [-1.616, 4.848, 9.68], [-6.19, -3.466, 10.199], [-6.574, 2.108, 10.29], [-3.019, 1.797, 11.012], [-1.427, -0.09, 10.847], [-4.819, 2.743, 11.072], [-1.501, 2.87, 10.061], [-4.773, 5.025, 10.954], [0.393, 0.555, 11.469], [-5.202, -0.552, 10.52], [-7.053, 0.225, 11.019], [-5.086, -2.263, 11.49], [-3.501, 6.682, 11.827], [-5.188, 2.455, 13.201], [-1.894, 5.538, 12.954], [-3.864, 4.254, 13.246], [-4.078, 1.003, 14.344], [-6.057, -3.232, 13.234], [-2.701, -0.437, 13.396], [-0.661, 4.045, 13.974], [-6.84, 1.16, 14.016], [-1.198, 1.02, 14.248], [-6.394, 3.839, 14.45], [-4.299, -1.815, 14.192], [-3.049, 6.634, 14.592], [-5.675, -0.401, 15.051], [-4.65, 5.13, 15.07], [-1.516, 8.079, 15.283], [-2.48, 1.894, 15.483], [-3.952, 2.796, 17.317], [-5.441, -1.985, 17.548], [-2.212, 7.234, 17.98], [-5.996, 0.832, 17.989], [-1.115, 1.632, 17.869], [-4.436, 5.545, 18.066], [-1.719, 4.391, 18.084], [-3.314, -0.034, 18.795], [-6.543, 3.674, 18.781], [-5.118, -1.995, 20.366], [-2.278, 7.938, 20.611], [-4.024, 2.6, 20.226], [-3.911, 5.532, 20.929], [-6.186, 0.695, 21.066], [-1.291, 2.252, 21.116], [-1.616, 4.744, 22.774], [-3.372, 0.013, 21.908], [-6.395, 3.776, 21.665], [-5.389, -2.086, 23.215], [-1.891, 7.946, 23.38], [-4.129, 2.709, 23.298]]}}], "notes_on_the_results": {"notes": ["in cell 1 one or more of the contact's atoms have at least four O neighbours, as in their oxide, which the mixed layer's thickness can miss; the barrier is that of this reacted interface", "in cell 1 the two interfaces together hold much more O than the semiconductor's formula gives, as the search could add and remove atoms; a real contact with less O to draw on could have another barrier", "at electron barriers under 0.37 eV the Fermi level is inside r²SCAN's own conduction band, whose electrons may hold the barrier up", "in its cell the two crystals have mixed, so the interface isn't abrupt: the barrier there is that of the mixed layer found, and not of the contact's own crystal and face, and the interface energy includes the heat of that reaction, as far as this thin cell and short search let it go", "the search could add or remove atoms at the chemical potentials given, as if from a reservoir, and the interface energy includes what that gained; had the two crystals been their only source, with pure elements left over, the same cells would give −1.57 J/m², or less if those elements reacted in turn", "the bulk lattices, and any relaxation that isn't's, with its printed forces, are from older builds, which hold a lanthanide's 4f shell in the core by other PAW files: pslibrary's, with an added f projector"]}, "run_times": ["structure search with the learned potential PET-MAD (175 atoms): 626 s on 16 vCPUs (AMD EPYC).", "r²SCAN relaxation in our DFT code (175 atoms): 1,565 s on 16 vCPUs (Intel Xeon).", "r²SCAN single point of a contact's cell in our DFT code (175 atoms): 129 s on 32 vCPUs (Intel Xeon).", "r²SCAN single point of the bulk semiconductor in our DFT code (4 atoms): 3 s on 16 vCPUs (AMD EPYC).", "r²SCAN single points of the bulk references in our DFT code, 6 runs (1 to 4 atoms): 3 to 8 s each on 8 vCPUs (AMD EPYC, Intel Xeon)."]}